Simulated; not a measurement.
{"property": "formation energy and charge levels of a defect in a 2D semiconductor or insulator", "host": "monolayer PtS₂ (1T)", "formula": "PtS2", "defect": "an adatom of Pd", "symbol": "Pd_ad", "series": ["Adatoms on monolayer PtS₂, with what is put in changing", "Monolayers with Pd as an adatom, with the host changing"], "method": "Plane-wave PAW DFT in our DFT code, on a free-standing monolayer that repeats only in its plane, with no symmetry and no vibrations. r²SCAN+rVV10 made 102 rough relaxations in a cell of 36 sites at one k-point, from different sites, remade bonds, random moves and net spins, and from the lowest neutral shapes among 120 relaxations in the learned potential PET-MAD and in another. r²SCAN+rVV10 relaxed the lowest few at each charge in the main cell of 75 sites at Γ, and HSE06, which has no dispersion here, relaxed the lowest few of those, and each charge's shape at the next. r²SCAN+rVV10 also tried HSE06's lowest. rev-vdW-DF2 relaxed only r²SCAN+rVV10's lowest, or failing that HSE06's. Each of these three functionals has its own lattice, which is held. Forces were brought under 0.025 eV/Å. The charges from −2 to +2 were tried. The screened hybrid is a single point on HSE06's structure. It is r²SCAN with a share of exact exchange that follows the sheet's calculated screening, from 7% at short range to 100% at long range. Spin–orbit coupling is only in the values that name it, which are single points with any moment along the normal. Each listed charge's lowest state in the main cell was tested by our DFT code's search for lower electronic states. A charged cell is corrected to a lone defect by our own form of the dielectric-slab correction (after Komsa and others, Phys. Rev. X 4, 031044), with r²SCAN+rVV10's static polarisabilities and the far atoms' potentials.", "lab_check_and_known_error": "This kind missed its lab check for levels, sites and ionisation energies, and passed it for the type of doping. The levels were measured by tunnelling in Mo and W dichalcogenides on substrates, while these sheets are free, and are themselves uncertain by 0.1 to 0.35 eV. With spin–orbit shifts added, HSE06's one-electron levels missed 21 measured depths by 0.30 eV on average (14% of the gap, against a mark of 10%), mostly by being shallower, and ordered 87% of clearly different pairs rightly. Its charge transition levels missed 12 by 0.29 eV (15%), the screened hybrid's by 0.27 (14%), and both ordered only 55% rightly. HSE06 had the measured type of doping in 24 of 26 cases, and the site, shape or spin in 10 of 14, some of them measured on thicker crystals, and two hosts' ionisation energies missed by 3% on average. Before doubtful measurements were set aside those were 25 of 29, 10 of 15 and, for three hosts, 6%. No formation energy was checked against a measurement. In r²SCAN+rVV10, and mostly in Mo and W dichalcogenides, a cell about twice as large moved formation energies and levels by 0.02 eV on average (under 1% of the mean energy or gap), though a shallow carrier's can move by 0.2. In that functional VASP repeated 49 formation energies to 0.02 eV on average (0.7% of their mean size), and 99 levels to under 0.01 eV (0.3% of the gap). In 59 cases from across this kind, a search with three times the starts found an HSE06 state that was over 0.1 eV lower (4% of a typical gap) at 10 of 195 charges, by up to 0.85 eV, though at none in a Mo or W dichalcogenide.", "definitions": "A defect counts as named while its guests stay near their sites and no other atom leaves its own by most of a bond. Other defects of the same atoms, such as swaps, weren't searched in full. Charge transition levels are thermodynamic, between the lowest shapes and spins found at each charge, and include the weakly screened energy of charging a sheet in vacuum. Of the band gaps, only the screened hybrid's and G₀W₀'s have that energy too, so a level just beyond another method's edge (a negative depth) can be inside a free sheet's gap. The screened hybrid's depths can be a few tenths of an eV too large, as its gap is mostly wider than G₀W₀'s and lacks spin–orbit coupling. A substrate or a dielectric would narrow the gap, and make donors and acceptors shallower. A carrier spreads over the cell if its mean weight on the outer half of the atoms is over 60% of that on all. A charge that is only such a carrier isn't counted, and a method that doesn't hold a charge has no value for its levels. A defect that is positive at mid-gap acts as a donor, and one that is negative as an acceptor, while a neutral one may still be a deep trap. There two charges are given where a level lies within 0.1 eV, and a neutral defect's spread carrier counts as given up. The screening length is 2π times the in-plane polarisability. One-electron levels are Kohn–Sham eigenvalues above that method's valence band, aligned by the far atoms with no charge correction. They're among the ten bands on either side of the last filled one, less those that spread over the cell. Without spin or spin–orbit coupling each holds two electrons. HSE06's solid reservoirs have r²SCAN+rVV10's cells, which are scaled to its own minimum unless they hold layers, chains or molecules. In a limit that is rich in one of the host's elements, the monolayer sets the other's, and no further compound is considered. A method in which the monolayer is unstable against its elements has no such limits. Heights count from the bent sheet, and nearest atoms are in Å from the defect's middle, with z along the normal. Moments are Hirshfeld's. A small v is a vacancy.", "notes": ["HSE06 suits metals poorly, so its formation energies that rest on metallic Pt are less sure, though the levels don't rest on that. In HSE06, r²SCAN+rVV10 and rev-vdW-DF2 that metal has a cohesion of about 4.9, 6.1 and 5.9 eV an atom.", "HSE06 suits metals poorly, so its formation energies that rest on metallic Pd are less sure, though the levels don't rest on that. In HSE06, r²SCAN+rVV10 and rev-vdW-DF2 that metal has a cohesion of about 3.0, 4.4 and 4.0 eV an atom.", "Pd_ad(0) is counted, in r²SCAN+rVV10 and the runs that start from it, with another shape. There: One Pd lies 1.42 Å beyond the sheet's outer plane of atoms, in line with a site of Pt along the normal, with 3 S at 2.42 Å and 1 Pt at 2.78 Å.", "In HSE06 the level to the charge +2 lies well inside the valence band, and isn't listed.", "In HSE06 the level to the charge -2 lies well inside the conduction band, and isn't listed.", "In HSE06 the charge -1 is stable over less than 0.15 eV, which is within the method's error."], "host_values": {"lattice_constants_Å": {"HSE06": [3.525], "r²SCAN+rVV10": [3.524], "rev-vdW-DF2": [3.551]}, "bonds_in_HSE06_Å": {"Pt–S": [2.38]}, "band_gap_eV": {"HSE06": 2.69, "screened hybrid": 3.16, "r²SCAN+rVV10": 2.06, "rev-vdW-DF2": 1.76, "r²SCAN+rVV10 with spin–orbit coupling": 2.02, "G₀W₀ from r²SCAN, on HSE06's structure": 3.03}, "valence_band_from_the_vacuum_eV": {"HSE06": -7.02, "screened hybrid": -7.26, "r²SCAN+rVV10": -6.68, "rev-vdW-DF2": -6.56, "r²SCAN+rVV10 with spin–orbit coupling": -6.6}, "static_screening_length_in_r²SCAN+rVV10_Å": 37.1, "carriers_trapped_by_the_perfect_sheet": {"about": "In the same cells and methods, the sheet with no defect was searched for a pair of holes or of electrons that traps itself, from joined atoms and broken bonds, and in HSE06 for a single carrier, from a few distortions. A positive depth means that they are lower trapped than in the band, and a negative one that the state is metastable. No barrier to trapping was calculated, and none of this was checked against a measurement.", "states": [{"carriers": "an electron", "structure_in_HSE06": "No bond is made or broken. The largest moment is 0.37 μB, on Pt.", "transition": "(0/-1)", "below_the_conduction_band_eV": {"HSE06": -0.29, "screened hybrid": 0.0}}, {"carriers": "a hole", "structure_in_HSE06": "No bond is made or broken. The largest moment is 0.27 μB, on S.", "transition": "(+1/0)", "above_the_valence_band_eV": {"HSE06": -0.38}}]}, "formation_energy_eV_per_formula_unit": {"HSE06": -1.43, "r²SCAN+rVV10": -1.1, "rev-vdW-DF2": -0.99}}, "formation_energy_when_neutral_eV": {"caution": "Some of these results are doubtful; see the notes after them.", "from fcc Pd": {"HSE06": 1.25, "r²SCAN+rVV10": 1.71, "rev-vdW-DF2": 1.57}, "notes_on_the_results": {"caution": ["At the charge 0, r²SCAN+rVV10 has another shape or spin than HSE06, and rev-vdW-DF2 starts from that."]}}, "energy_released_as_the_free_neutral_atom_joins_the_sheet_eV": {"HSE06": 1.7, "r²SCAN+rVV10": 2.71, "rev-vdW-DF2": 2.45}, "charge_with_the_Fermi_level_at_mid_gap": {"HSE06": "0", "screened hybrid": "0", "r²SCAN+rVV10": "0", "rev-vdW-DF2": "0"}, "charges_stable_within_the_gap": {"HSE06": [1, 0, -1], "screened hybrid": [1, 0, -1]}, "charge_transition_levels": [{"transition": "(+1/0)", "caution": "Some of these results are doubtful; see the notes after them.", "from_the_vacuum_eV": {"HSE06": -6.21, "screened hybrid": -6.34, "r²SCAN+rVV10": -6.39, "rev-vdW-DF2": -6.49, "r²SCAN+rVV10 with spin–orbit coupling": -6.4}, "above_the_valence_band_eV": {"HSE06": 0.81, "screened hybrid": 0.92, "r²SCAN+rVV10": 0.29, "rev-vdW-DF2": 0.07, "r²SCAN+rVV10 with spin–orbit coupling": 0.2}, "below_the_conduction_band_eV": {"HSE06": 1.88, "screened hybrid": 2.24, "r²SCAN+rVV10": 1.78, "rev-vdW-DF2": 1.69, "r²SCAN+rVV10 with spin–orbit coupling": 1.81}, "notes_on_the_results": {"caution": ["At the charge 0, r²SCAN+rVV10 has another shape or spin than HSE06, and rev-vdW-DF2 starts from that."]}}, {"transition": "(0/-1)", "caution": "Some of these results are doubtful; see the notes after them.", "from_the_vacuum_eV": {"HSE06": -4.37, "screened hybrid": -4.51, "r²SCAN+rVV10": -4.54, "rev-vdW-DF2": -4.62, "r²SCAN+rVV10 with spin–orbit coupling": -4.5}, "above_the_valence_band_eV": {"HSE06": 2.64, "screened hybrid": 2.75, "r²SCAN+rVV10": 2.14, "rev-vdW-DF2": 1.94, "r²SCAN+rVV10 with spin–orbit coupling": 2.1}, "below_the_conduction_band_eV": {"HSE06": 0.05, "screened hybrid": 0.41, "r²SCAN+rVV10": -0.07, "rev-vdW-DF2": -0.18, "r²SCAN+rVV10 with spin–orbit coupling": -0.08}, "notes_on_the_results": {"caution": ["At the charge 0, r²SCAN+rVV10 has another shape or spin than HSE06, and rev-vdW-DF2 starts from that."]}}], "agreement_of_the_methods": "HSE06, r²SCAN+rVV10 and rev-vdW-DF2 agree on the sign of the formation energy from the elements, and span 0.46 eV, or 27% of the largest. HSE06, screened hybrid, r²SCAN+rVV10 and rev-vdW-DF2 agree on its charge at mid-gap. From the vacuum, the 4 functionals' (+1/0) levels span 0.28 eV, or 10% of HSE06's gap. From the vacuum, the 4 functionals' (0/-1) levels span 0.25 eV, or 9% of HSE06's gap.", "states": [{"charge": 1, "method": "HSE06", "net_spin_μB": 1, "structure": "One Pd lies 1.70 Å beyond the sheet's outer plane of atoms, bridging two atoms, with 2 S at 2.38 Å and 1 Pt at 3.16 Å.", "largest_moments_μB": ["Pd 0.67", "S 0.06", "S 0.06"], "Bader_charges_e": ["Pd +0.45"], "one_electron_levels_in_the_gap_eV": {"HSE06": ["2.38: up, empty, 54% on S, 37% on Pt, 9% on Pd", "1.46: down, empty, 52% on Pd, 34% on S, 14% on Pt", "2.44: down, empty, 55% on S, 38% on Pt, 7% on Pd"], "r²SCAN+rVV10 with spin–orbit coupling": ["0.58: empty", "1.69: empty", "1.74: empty"]}, "charge_correction_eV": 0.95, "nearest_atoms": ["Pd 0.00 0.00 2.92", "S 0.92 -1.40 1.23", "S -0.75 1.50 1.23", "Pt -0.82 -0.47 -0.09", "S -2.57 -1.48 1.18", "S 2.73 1.58 1.22"]}, {"charge": 0, "method": "HSE06", "net_spin_μB": 0, "structure": "One Pd lies 1.56 Å beyond the sheet's outer plane of atoms, bridging two atoms, with 2 S at 2.32 Å and 1 Pt at 2.98 Å.", "Bader_charges_e": ["Pd +0.17"], "one_electron_levels_in_the_gap_eV": {"HSE06": ["0.13: filled, 46% on S, 43% on Pd, 11% on Pt", "0.44: filled, 57% on Pd, 33% on S, 10% on Pt", "0.91: filled, 45% on Pd, 41% on S, 13% on Pt", "2.58: empty, 55% on S, 39% on Pt, 6% on Pd"], "r²SCAN+rVV10 with spin–orbit coupling": ["0.31 (×2): filled", "0.63 (×4): filled", "1.91 (×2): empty"]}, "nearest_atoms": ["Pd 0.00 0.00 2.78", "S 0.98 -1.43 1.23", "S -0.75 1.56 1.23", "Pt -0.79 -0.45 -0.06", "S -2.54 -1.47 1.19", "S 2.74 1.58 1.21"], "next_states_found": [{"higher_by_eV": {"HSE06": 0.03}, "net_spin_μB": 0, "structure": "One Pd lies 1.46 Å beyond the sheet's outer plane of atoms, in line with a site of Pt along the normal, with 3 S at 2.45 and 2.47 (×2) Å and 1 Pt at 2.81 Å."}, {"higher_by_eV": {"HSE06": 0.06}, "net_spin_μB": 0, "structure": "One Pd lies 1.47 Å beyond the sheet's outer plane of atoms, in line with a site of S on the sheet's far side along the normal, with 3 S at 2.45 (×2) and 2.47 Å."}]}, {"charge": -1, "method": "HSE06", "net_spin_μB": 1, "structure": "One Pd lies 1.48 Å beyond the sheet's outer plane of atoms, in line with a site of S on the sheet's far side along the normal, with 3 S at 2.42 Å.", "largest_moments_μB": ["Pt 0.18", "Pt 0.17", "Pt 0.16", "S 0.11", "S 0.11", "S 0.10", "Pd -0.08"], "Bader_charges_e": ["Pd +0.12"], "one_electron_levels_in_the_gap_eV": {"HSE06": ["0.06 (×2): up, filled, 56% on S, 27% on Pd, 16% on Pt", "0.82 (×2): up, filled, 46% on S, 40% on Pd, 15% on Pt", "1.88: up, filled, 54% on S, 38% on Pt, 8% on Pd", "0.06 (×2): down, filled, 58% on S, 24% on Pd, 17% on Pt", "0.79 (×2): down, filled, 47% on S, 41% on Pd, 12% on Pt", "2.53: down, empty, 53% on S, 40% on Pt, 7% on Pd"], "r²SCAN+rVV10 with spin–orbit coupling": ["0.01 (×2): filled", "0.08 (×2): filled", "0.18 (×2): filled", "0.66 (×2): filled", "0.70 (×2): filled", "1.56: filled", "1.84: empty"]}, "charge_correction_eV": 0.74, "nearest_atoms": ["Pd 0.00 0.00 2.74", "S 1.69 0.98 1.31", "S -0.01 -1.95 1.31", "S -1.70 0.98 1.31", "Pt 1.76 -1.02 0.03", "Pt -0.01 2.04 0.03", "Pt -1.77 -1.02 0.03"], "next_states_found": [{"higher_by_eV": {"HSE06": 0.12}, "net_spin_μB": 1, "structure": "One Pd lies 1.17 Å beyond the sheet's outer plane of atoms, bridging two atoms, with 2 S at 2.23 and 2.45 Å and 1 Pt at 2.63 Å. Of the host's atoms, these have drawn apart: Pt–S from 2.38 to 3.29 Å."}, {"higher_by_eV": {"HSE06": 0.26}, "net_spin_μB": 1, "structure": "One Pd lies 1.47 Å beyond the sheet's outer plane of atoms, in line with a site of Pt along the normal, with 3 S at 2.46 Å and 1 Pt at 2.81 Å."}]}], "lowest_neutral_shapes_of_the_search": [{"method": "r²SCAN+rVV10, roughly, in the small cell", "above_the_lowest_eV": 0.0, "net_spin_μB": 0, "structure": "One Pd lies 1.42 Å beyond the sheet's outer plane of atoms, in line with a site of Pt along the normal, with 3 S at 2.42 (×2) and 2.44 Å and 1 Pt at 2.78 Å."}, {"method": "r²SCAN+rVV10, roughly, in the small cell", "above_the_lowest_eV": 0.01, "net_spin_μB": 0, "structure": "One Pd lies 1.44 Å beyond the sheet's outer plane of atoms, in line with a site of S on the sheet's far side along the normal, with 3 S at 2.42 Å."}, {"method": "r²SCAN+rVV10, roughly, in the small cell", "above_the_lowest_eV": 0.02, "net_spin_μB": 0, "structure": "One Pd lies 1.53 Å beyond the sheet's outer plane of atoms, bridging two atoms, with 2 S at 2.29 Å and 1 Pt at 2.96 Å."}, {"method": "r²SCAN+rVV10, roughly, in the small cell", "above_the_lowest_eV": 0.5, "net_spin_μB": 0, "structure": "One Pd lies 2.13 Å beyond the sheet's outer plane of atoms, in line with a site of S along the normal, with 1 S at 2.13 Å."}], "run_times": ["r²SCAN+rVV10 single point in our DFT code (36 atoms): 13 s on 4 vCPUs (AMD EPYC).", "r²SCAN+rVV10 rough relaxations of the search, up to eight in turn, in our DFT code, 19 runs (37 atoms): 29 to 1,246 s each on 4 vCPUs (AMD EPYC 9755).", "relaxations with a learned potential, and not DFT (37 atoms): 3 s on one shared H100.", "relaxations with the learned potential PET-MAD, and not DFT (37 atoms): 97 s on 16 vCPUs (AMD EPYC).", "r²SCAN+rVV10 single point in our DFT code, 7 runs (75 to 76 atoms): 23 to 110 s each on 16 vCPUs (AMD EPYC, AMD EPYC 9755, Intel Xeon 6975P-C).", "r²SCAN+rVV10 relaxation in our DFT code, 15 runs (76 atoms): 57 to 329 s each on 16 vCPUs (AMD EPYC 9755, Intel Xeon 6975P-C).", "HSE06 single point in our DFT code (75 atoms): 12 s on one H200.", "HSE06 relaxation in our DFT code, 13 runs (76 atoms): 10 to 22 s each on one H100.", "HSE06 search for a lower electronic state in our DFT code, 7 runs (76 atoms): 20 to 32 s each on one H100.", "r²SCAN+rVV10 search for a lower electronic state in our DFT code, 7 runs (76 atoms): 188 to 426 s each on 16 vCPUs (AMD EPYC 9755, Intel Xeon 6975P-C).", "screened hybrid single point in our DFT code (75 atoms): 20 s on one H200.", "screened hybrid single point with a search for a lower electronic state in our DFT code, 5 runs (76 atoms): 32 to 65 s each on one H100.", "rev-vdW-DF2 single point in our DFT code (75 atoms): 12 s on 16 vCPUs (AMD EPYC).", "rev-vdW-DF2 relaxation with a search for a lower electronic state in our DFT code, 5 runs (76 atoms): 44 to 144 s each on 16 vCPUs (AMD EPYC 9755, Intel Xeon 6975P-C).", "r²SCAN+rVV10 spin–orbit single point in our DFT code (75 atoms): 12 s on one H200.", "r²SCAN+rVV10 spin–orbit single point with a search for a lower electronic state in our DFT code, 5 runs (76 atoms): 16 to 23 s each on one H100."]}